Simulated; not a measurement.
{"formula": "CaAlPaO5", "space_group": "C2/c", "property": "effective masses", "method": {"name": "r²SCAN without spin–orbit coupling or phonons, as the bare bands' conductivity masses, averaged over each edge's carriers at 300 K", "program": "The DFT code and BoltzTraP2 26.3.1"}, "notes": ["A carrier's mass is the harmonic mean over directions.", "The distance to the next band is the least at one k-point, among the states within 0.1 eV of the edge.", "A density-of-states mass gives the effective density of states at 300 K, and can lie under the conductivity mass where a band isn't parabolic.", "Values are capped at 50 mₑ. A heavier mass is only rough, and the interpolation's noise can make it far too light.", "In reality an actinide's 5f bands are much changed by spin–orbit coupling and by correlation, which are left out, so the figures for any edge that is made of them are only a rough guide.", "Coordinates of k are in the reciprocal axes of the conventional cell.", "The remaining notes are on the crystal's structure and ground state.", "Few compounds of Pa have been made, so a missing competing phase is likelier than usual.", "Where empty 5f levels set the gap, that in r²SCAN can be far narrower than a hybrid functional's, and we haven't tested it against measurement.", "With spin–orbit coupling a gap in r²SCAN is usually too narrow, so it needn't be nearer the real one than the gap without."], "caution": "Some of these results are doubtful; see the notes after them.", "structure": {"cell": {"a": 6.864, "b": 9.319, "c": 7.801, "beta": 112.34}, "sites": [["Ca", "4e", 0, 0.3449, 0.25], ["Al", "4e", 0, 0.6824, 0.25], ["Pa", "4a", 0, 0, 0], ["O", "4e", 0, 0.099, 0.25], ["O", "8f", 0.1237, 0.2034, 0.6404], ["O", "8f", 0.1711, 0.4394, 0.9115]], "relaxed_in": "r²SCAN", "starting_structure": "a calculated one from the Alexandria database"}, "values": {"electron_mass_mₑ": 36, "electron_masses_by_direction_mₑ": {"along c": 13, "normal to the bc plane": "over 50", "along b": "over 50"}, "electron_density_of_states_mass_mₑ": 27, "effective_density_of_conduction_states_at_300_K_per_cm3": 3.6e+21, "conduction_bottom_at": "zone-boundary point k = (0.5, 0.5, 0)", "distance_to_the_next_conduction_band_eV": 0.0, "hole_mass_mₑ": 3.1, "hole_masses_by_direction_mₑ": {"at 8° from a": 2.2, "along b": 3.6, "at 8° from the normal to the ab plane": 4.3}, "hole_density_of_states_mass_mₑ": 7.0, "effective_density_of_valence_states_at_300_K_per_cm3": 4.7e+20, "valence_top_at": "zone-boundary point k = (0, 1, 0)", "distance_to_the_next_valence_band_eV": 0.0}, "ground_state": {"method": "r²SCAN", "program": "dft", "energy_above_hull_meV_per_atom": 106, "magnetic_order": "none"}, "notes_on_the_results": {"notes": ["The conduction band comes within 0.02 eV of its bottom at the zone-boundary point k = (0, 1, 0) too.", "Electrons, whose edge lies at the zone-boundary point k = (0.5, 0.5, 0): 12.9 mₑ along c, 230 normal to the bc plane and 580 along b, with a harmonic mean of 35.8. Their band comes within 0.02 eV of that edge at the zone-boundary point k = (0, 1, 0), where the gap counts as direct. Their density-of-states mass, with all bands and valleys, is 27.3 mₑ. At the edge's own wavevector, the next band lies 0.10 eV higher. Among the states within 0.1 eV of the edge, that vertical distance falls to zero."], "on_the_method": {"known_error": "We have no test on bands as narrow as its electrons' and holes', whose masses depend strongly on the functional, and whose real carriers often hop as small polarons."}}, "run_times": {"this_property": ["r²SCAN single point with band energies, 5 runs (16 atoms, 45 k-points): from 11 s (bands at 72 k-points) to 28 s (bands at 320 k-points) on 16 vCPUs, summing to 89 s.", "r²SCAN single point with band energies (16 atoms, 45 k-points, bands at 1 k-point): 14 s on 4 vCPUs (Intel Xeon).", "BoltzTraP2, band interpolation and Boltzmann transport (16 atoms, 9 bands, 585 irreducible k-points): 10 s on 4 vCPUs (AMD EPYC).", "Together these used 25 vCPU-minutes."]}}